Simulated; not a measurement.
{"molecule": "GeH3(NHMe)", "what": "How (methylamino)germane ionises, takes up an electron and breaks into ions, in the gas", "formula": "CH7GeN", "ligands": {"NHMe": "methylamido"}, "about": "Each species is calculated as one molecule in vacuum, in its lowest form found. Molecules are chosen to fill series, and some have never been made.", "series": ["The ions of MH3(NHMe), in the gas", "The ions of Ge(NHMe)X3, in the gas", "The ions of GeH3X, in the gas", "The ions of GeH₄₋ₙ(NHMe)ₙ, in the gas", "Ions by the loss of H from MH3(NHMe), in the gas", "Ions by the loss of X from Ge(NHMe)X3, in the gas", "Ions by the loss of H from GeH3X, in the gas", "Ions by the loss of NHMe from MH3(NHMe), in the gas", "Ions by the loss of NHMe from Ge(NHMe)X3, in the gas", "Ions by the loss of X from GeH3X, in the gas"], "method": {"program": "PySCF 2.15.1, with density fitting. Our own code converges most of its orbitals, by direct minimisation, moves the atoms, and does some of its sums in a faster order.", "structures": "Relaxed in ωB97X-D3(BJ) and def2-TZVP (def2-SVP on C and H past 12 atoms), with core potentials beyond Kr, and with diffuse s and p functions for an anion. Differences of its forces gave the harmonic vibrations. Hirshfeld's charges and spins rest on spherical, spin-restricted Hartree–Fock atoms in their ground configurations, with fractional fillings.", "search": "A neutral's shapes, conformers and spins were searched with the learned potential OrbMol-v2, and then with DFT. Each ion was relaxed in its likely spins, first in def2-SVP, from the neutral's structure, from forms that the potential proposed and, with up to 8 atoms, from stretched and bent ones. It's the lowest form that any start reached, even if its bonds changed. Other isomers weren't searched for, and may lie lower.", "energies": "Differences of single points on those structures, with all electrons and scalar relativity (X2C), in x2c-TZVPPall with diffuse s, p and d functions (on H, x2c-TZVPall with a diffuse s). Each electronic state is the lowest found in ωB97X-D3(BJ), and the other methods start from it. Open shells are unrestricted, and so is a singlet where that was found to lower it. The main method is ωB97M-V, whose VV10 term is added after convergence, and B2GP-PLYP is a double hybrid. Each species has the spin that is lowest in ωB97M-V, unless all three other functionals put another lower. PBE0, and r²SCAN more so, tend to spread a hole or an extra electron too widely, which makes such ions too stable. An anion counts only if it holds its electron, in ωB97M-V and at its own structure, since the energy of one that doesn't depends on the basis.", "CCSD(T)": "On BHandHLYP's determinant of the same state, in x2c-QZVPPall with diffuse s to f functions (on H, x2c-TZVPPall with diffuse s and p). The empty orbitals are cut to the natural ones with fillings over about 10⁻⁴, and MP2 adds the rest. The valence is correlated, with the outer core of groups 1 to 12 and the filled d shell of groups 13 and 14. It isn't extrapolated to a complete basis.", "shared_terms": "Every method's value includes the same spin–orbit shift, from two-component X2C with Boettger's screening, in a split-valence basis, with 30% exact and 70% non-collinear Slater exchange, whose spin part is scaled where a transition metal's spin would otherwise change. In tests that scaling itself lowered a state by up to 0.14 eV (2% of an ionisation energy), and which states had it isn't recorded. The shift can also miss much of a degenerate level's lowering, which matters most in small radicals of heavy metals. Adiabatic values and thresholds are for 0 K, with the same unscaled zero-point energies. Vertical ones have none. An affinity is positive where the anion lies below the neutral.", "neutrals_whose_search_was_refined_in_PBE0-D3(BJ)_in_dft": ["GeH3(NHMe)", "GeH3", "NHMe"]}, "checks_against_measurements": ["On 58 measured vertical ionisation energies of main-group molecules (all closed-shell, and mostly halides, hydrides and organics), ωB97M-V is off by a mean of 0.14 eV (1.3%), which passes the limit of 3% that was set beforehand, as do its trends. It had no case like this one, so this counts as unchecked.", "On 34 measured adiabatic ionisation energies of main-group molecules (mostly small hydrides, halides and alkyls, and none of Ga, In, Sn or Zn), ωB97M-V is off by a mean of 0.16 eV (1.6%), which passes the limit of 3% that was set beforehand, as do its trends. It had no case like this one, so this counts as unchecked.", "On 16 measured thresholds of dissociative ionisation (of halomethanes, three hydrides and three carbonyls), ωB97M-V is off by a mean of 0.25 eV (2.1%), which passes the limit of 3% that was set beforehand, as do its trends. It had no case like this one, so this counts as unchecked.", "Vertical affinities and the other thresholds have no check of their own."], "check_of_the_search": "120 of these molecules, of up to 25 atoms, were drawn at random and calculated again from other starts, with twice the search. Of 63 main-group ones, 59 kept their ionisation energies and adiabatic affinity within 0.05 eV (about 0.5% of an ionisation energy), and in 1 a value changed by over 0.2 eV or only one search found the ion. Of 57 with a transition metal, 54 kept their ionisation energies and adiabatic affinity within 0.05 eV (about 0.5% of an ionisation energy), and in none a value changed by over 0.2 eV or only one search found the ion.", "check_in_a_second_code": "Psi4 1.11 repeated ωB97M-V's single points for 56 small molecules drawn at random, from its own first guess and with no search for the electronic state. Of 99 adiabatic ionisation energies and affinities, 88 agree within 0.02 eV (about 0.2% of an ionisation energy, or 1% of an affinity), and 9 differ by over 0.1 eV. In 8 of those Psi4's total energies are the higher, as they would be if it stopped in a higher state. The median difference is 0.3 meV. ", "ionisation": {"vertical_ionisation_energy": {"eV": {"ωB97M-V": 8.93, "PBE0-D3(BJ)": 8.77, "r²SCAN-D4": 8.67, "B2GP-PLYP-D3(BJ)": 8.92, "CCSD(T)": 8.99}, "agreement": "They agree on its sign, and span 0.32 eV (4% of ωB97M-V's).", "of_which_eV": {"spin–orbit": 0.0}}, "adiabatic_ionisation_energy": {"eV": {"ωB97M-V": 8.24, "PBE0-D3(BJ)": 8.11, "r²SCAN-D4": 8.03, "B2GP-PLYP-D3(BJ)": 8.23, "CCSD(T)": 8.34}, "agreement": "They agree on its sign, and span 0.31 eV (4% of ωB97M-V's).", "of_which_eV": {"zero-point": -0.04, "spin–orbit": 0.0}}, "the_ion's_relaxation_from_the_neutral's_structure_in_ωB97M-V_eV": -0.65, "the_orbital_that_is_emptied_in_ωB97M-V": {"percent_on": {"N 2p": 75, "H 1s": 18}, "rms_radius_Å": 1.5, "without_that_electron_it_is_a": "doublet"}}, "attachment": {"notes": ["At the neutral's structure, GeH3(NHMe)⁻ isn't bound in these calculations, so no vertical affinity is given.", "No form of GeH3(NHMe)⁻ was found that holds its electron and lies less than 1 eV above GeH3(NHMe), in ωB97X-D3(BJ) and without zero-point energy."]}, "breaking": {"a_threshold_is": "The least energy that an electron has to bring, for two parts at rest in their lowest forms. An ion can appear later than that, since no barrier or rate of breaking is calculated, and attachment happens only at the molecule's resonances, which aren't calculated either. A negative threshold means that the step gives out energy. To break a bond into neutrals or an ion pair, an electron usually has to excite the molecule first, which can take several eV more than the energy given. Only the breaks that are listed were calculated, and another, such as one within a ligand or the loss of H2 or HX, may need less.", "breaks": [{"parts": [{"species": "GeH2(NHMe)", "name": "dihydrido(methylamido)germanium", "spins": {"GeH2(NHMe)": "doublet", "GeH2(NHMe)⁺": "singlet", "GeH2(NHMe)⁻": "singlet"}, "in_ωB97M-V_eV": {"adiabatic ionisation energy": 6.59, "adiabatic electron affinity": 1.48}}, {"species": "H", "name": "hydrogen atom", "spins": {"H": "doublet", "H⁺": "singlet", "H⁻": "singlet"}, "in_ωB97M-V_eV": {"adiabatic ionisation energy": 13.45, "adiabatic electron affinity": 0.76}}], "thresholds": [{"bond dissociation energy at 0 K": "GeH3(NHMe) → GeH2(NHMe) + H", "eV": {"ωB97M-V": 3.37, "PBE0-D3(BJ)": 3.24, "r²SCAN-D4": 3.23, "B2GP-PLYP-D3(BJ)": 3.33, "CCSD(T)": 3.45}, "agreement": "They agree on its sign, and span 0.22 eV (7% of ωB97M-V's).", "of_which_eV": {"zero-point": -0.25, "spin–orbit": 0.0}}, {"dissociative ionisation": "e⁻ + GeH3(NHMe) → GeH2(NHMe)⁺ + H + 2 e⁻", "eV": {"ωB97M-V": 9.96, "PBE0-D3(BJ)": 9.89, "r²SCAN-D4": 9.95, "B2GP-PLYP-D3(BJ)": 9.86, "CCSD(T)": 9.98}, "agreement": "They agree on its sign, and span 0.12 eV (1% of ωB97M-V's).", "of_which_eV": {"zero-point": -0.19, "spin–orbit": 0.0}, "dissociation_energy_of_GeH3(NHMe)⁺_into_these_in_ωB97M-V_eV": 1.72}, {"dissociative ionisation": "e⁻ + GeH3(NHMe) → GeH2(NHMe) + H⁺ + 2 e⁻", "eV": {"ωB97M-V": 16.82, "PBE0-D3(BJ)": 16.88, "r²SCAN-D4": 16.83, "B2GP-PLYP-D3(BJ)": 16.91, "CCSD(T)": 17.05}, "agreement": "They agree on its sign, and span 0.23 eV (1% of ωB97M-V's).", "of_which_eV": {"zero-point": -0.25, "spin–orbit": 0.0}, "dissociation_energy_of_GeH3(NHMe)⁺_into_these_in_ωB97M-V_eV": 8.58}, {"dissociative attachment": "e⁻ + GeH3(NHMe) → GeH2(NHMe)⁻ + H", "eV": {"ωB97M-V": 1.89, "PBE0-D3(BJ)": 1.87, "r²SCAN-D4": 1.86, "B2GP-PLYP-D3(BJ)": 1.95, "CCSD(T)": 1.96}, "agreement": "They agree on its sign, and span 0.10 eV (5% of ωB97M-V's).", "of_which_eV": {"zero-point": -0.31, "spin–orbit": 0.0}}, {"dissociative attachment": "e⁻ + GeH3(NHMe) → GeH2(NHMe) + H⁻", "eV": {"ωB97M-V": 2.61, "PBE0-D3(BJ)": 2.66, "r²SCAN-D4": 2.55, "B2GP-PLYP-D3(BJ)": 2.82, "CCSD(T)": 2.72}, "agreement": "They agree on its sign, and span 0.27 eV (10% of ωB97M-V's).", "of_which_eV": {"zero-point": -0.25, "spin–orbit": 0.0}}, {"ion pair": "e⁻ + GeH3(NHMe) → GeH2(NHMe)⁺ + H⁻ + e⁻", "eV": {"ωB97M-V": 9.19, "PBE0-D3(BJ)": 9.3, "r²SCAN-D4": 9.27, "B2GP-PLYP-D3(BJ)": 9.35, "CCSD(T)": 9.26}, "agreement": "They agree on its sign, and span 0.16 eV (2% of ωB97M-V's).", "of_which_eV": {"zero-point": -0.19, "spin–orbit": 0.0}}]}, {"parts": [{"species": "GeH3", "name": "germyl radical", "spins": {"GeH3": "doublet", "GeH3⁺": "singlet", "GeH3⁻": "singlet"}, "in_ωB97M-V_eV": {"adiabatic ionisation energy": 7.9, "adiabatic electron affinity": 1.63}}, {"species": "NHMe", "name": "methylaminyl radical", "spins": {"NHMe": "doublet", "NHMe⁺": "singlet", "NHMe⁻": "singlet"}, "in_ωB97M-V_eV": {"adiabatic ionisation energy, to NHMe⁺ (rearranged)": 5.94, "adiabatic electron affinity": 0.39}, "notes": ["NHMe⁺ has 1 stretched or broken C–H bond (2.00 Å) and 1 new N–H contact at a bonding distance (1.02 Å).", "In the search's def2-SVP, the lowest form with the neutral's bonds is a triplet 3.9 eV higher, which may not be a minimum."]}], "thresholds": [{"bond dissociation energy at 0 K": "GeH3(NHMe) → GeH3 + NHMe", "eV": {"ωB97M-V": 3.23, "PBE0-D3(BJ)": 3.13, "r²SCAN-D4": 2.99, "B2GP-PLYP-D3(BJ)": 3.29, "CCSD(T)": 3.31}, "agreement": "They agree on its sign, and span 0.32 eV (10% of ωB97M-V's).", "of_which_eV": {"zero-point": -0.23, "spin–orbit": 0.0}}, {"dissociative ionisation": "e⁻ + GeH3(NHMe) → GeH3⁺ + NHMe + 2 e⁻", "eV": {"ωB97M-V": 11.13, "PBE0-D3(BJ)": 11.14, "r²SCAN-D4": 11.14, "B2GP-PLYP-D3(BJ)": 11.19, "CCSD(T)": 11.28}, "agreement": "They agree on its sign, and span 0.15 eV (1% of ωB97M-V's).", "of_which_eV": {"zero-point": -0.2, "spin–orbit": 0.0}, "dissociation_energy_of_GeH3(NHMe)⁺_into_these_in_ωB97M-V_eV": 2.89}, {"dissociative ionisation": "e⁻ + GeH3(NHMe) → GeH3 + NHMe⁺ (rearranged) + 2 e⁻", "eV": {"ωB97M-V": 9.17, "PBE0-D3(BJ)": 9.22, "r²SCAN-D4": 9.18, "B2GP-PLYP-D3(BJ)": 9.24, "CCSD(T)": 9.26}, "agreement": "They agree on its sign, and span 0.09 eV (1% of ωB97M-V's).", "of_which_eV": {"zero-point": -0.08, "spin–orbit": 0.0}, "dissociation_energy_of_GeH3(NHMe)⁺_into_these_in_ωB97M-V_eV": 0.94}, {"dissociative attachment": "e⁻ + GeH3(NHMe) → GeH3⁻ + NHMe", "eV": {"ωB97M-V": 1.6, "PBE0-D3(BJ)": 1.55, "r²SCAN-D4": 1.41, "B2GP-PLYP-D3(BJ)": 1.76, "CCSD(T)": 1.7}, "agreement": "They agree on its sign, and span 0.35 eV (22% of ωB97M-V's).", "of_which_eV": {"zero-point": -0.29, "spin–orbit": 0.0}}, {"dissociative attachment": "e⁻ + GeH3(NHMe) → GeH3 + NHMe⁻", "eV": {"ωB97M-V": 2.84, "PBE0-D3(BJ)": 2.86, "r²SCAN-D4": 2.73, "B2GP-PLYP-D3(BJ)": 2.93, "CCSD(T)": 2.87}, "agreement": "They agree on its sign, and span 0.20 eV (7% of ωB97M-V's).", "of_which_eV": {"zero-point": -0.28, "spin–orbit": 0.0}}, {"ion pair": "e⁻ + GeH3(NHMe) → GeH3⁻ + NHMe⁺ (rearranged) + e⁻", "eV": {"ωB97M-V": 7.54, "PBE0-D3(BJ)": 7.65, "r²SCAN-D4": 7.6, "B2GP-PLYP-D3(BJ)": 7.72, "CCSD(T)": 7.65}, "agreement": "They agree on its sign, and span 0.18 eV (2% of ωB97M-V's).", "of_which_eV": {"zero-point": -0.14, "spin–orbit": 0.0}}]}], "notes": ["In ωB97M-V the lowest dissociative ionisation here is e⁻ + GeH3(NHMe) → GeH3 + NHMe⁺ (rearranged) + 2 e⁻, at 9.17 eV. It's the lowest in the other methods too.", "Of the thresholds given, the lowest whose ion keeps its own bonds is e⁻ + GeH3(NHMe) → GeH2(NHMe)⁺ + H + 2 e⁻, at 9.96 eV.", "In ωB97M-V the lowest dissociative attachment here is e⁻ + GeH3(NHMe) → GeH3⁻ + NHMe, at 1.60 eV. It's the lowest in the other methods too."]}, "structures": [{"species": "GeH3(NHMe)", "spin": "singlet", "in_ωB97X-D3(BJ)": {"parts": [{"part": "Ge", "count": 1, "Hirshfeld_charge_e": 0.33}, {"part": "H", "count": 2, "distances_Å": {"Ge–H": 1.534}, "Hirshfeld_charge_e": -0.06}, {"part": "H", "count": 1, "distances_Å": {"Ge–H": 1.546}, "Hirshfeld_charge_e": -0.07}, {"part": "NHMe", "count": 1, "distances_Å": {"Ge–N": 1.838}, "Hirshfeld_charge_e": -0.14}], "angles_degrees": {"H–Ge–H": [108, 109, 111], "H–Ge–N": [107, 108, 113]}, "zero_point_energy_eV": 2.125, "atoms_Å": "Ge 0.000 0.000 0.000; H -0.027 -0.102 -1.531; H -0.895 1.187 0.424; H 1.424 0.221 0.523; C -1.970 -1.987 0.355; N -0.595 -1.607 0.663; H -2.731 -1.343 0.819; H -2.121 -1.949 -0.728; H -2.158 -3.017 0.671; H -0.384 -1.737 1.642"}}, {"species": "GeH3(NHMe)⁺", "spin": "doublet", "⟨S²⟩_in_ωB97M-V": 0.75, "starts_relaxed": {"by the learned potential": 20, "by DFT": 2}, "in_ωB97X-D3(BJ)": {"parts": [{"part": "Ge", "count": 1, "Hirshfeld_charge_e": 0.49, "Hirshfeld_spin": 0.03}, {"part": "H", "count": 3, "distances_Å": {"Ge–H": 1.52}, "Hirshfeld_charge_e": 0.0, "Hirshfeld_spin": 0.01}, {"part": "NHMe", "count": 1, "distances_Å": {"Ge–N": 1.961}, "Hirshfeld_charge_e": 0.51, "Hirshfeld_spin": 0.93}], "angles_degrees": {"H–Ge–H": [115, 116, 117], "H–Ge–N": [101, 102]}, "zero_point_energy_eV": 2.082, "atoms_Å": "Ge 0.000 0.000 0.000; H -0.065 -0.481 -1.440; H -0.894 1.187 0.329; H 1.357 -0.024 0.677; C -2.144 -2.080 0.449; N -0.956 -1.444 0.920; H -2.936 -1.967 1.204; H -2.460 -1.673 -0.509; H -1.961 -3.163 0.368; H -0.626 -1.789 1.823"}}], "run_times": ["ωB97X-D3(BJ) relaxations of a neutral species, with its vibrations, and its single points in four functionals and with spin–orbit coupling, and its ions at that structure, its Hartree–Fock orbitals and its dipole in small fields, in PySCF, 5 runs (1 to 10 atoms): 6 to 414 s each on 4 vCPUs (AMD EPYC).", "CCSD(T) in a quadruple-zeta basis, in PySCF, 9 runs (9 to 10 atoms): 59 to 493 s each on 8 vCPUs (AMD EPYC, Intel Xeon).", "search over the ions' shapes, conformers and spins, with the learned potential OrbMol-v2, 4 runs (4 to 10 atoms): 16 to 45 s each on 4 vCPUs (AMD EPYC).", "ωB97X-D3(BJ) relaxations of a cation, with its vibrations, and its single points in four functionals and with spin–orbit coupling, in PySCF, 5 runs (1 to 10 atoms): 4 to 649 s each on 4 vCPUs (AMD EPYC).", "ωB97X-D3(BJ) relaxations of an anion, in PySCF (10 atoms): 299 s on 4 vCPUs (AMD EPYC).", "search over shapes, conformers and spins, with the learned potential OrbMol-v2 (9 atoms): 26 s on 4 vCPUs (AMD EPYC).", "ωB97X-D3(BJ) relaxations of an anion, with its vibrations, and its single points in four functionals and with spin–orbit coupling, in PySCF, 4 runs (1 to 9 atoms): 4 to 412 s each on 4 vCPUs (AMD EPYC).", "CCSD(T) in a quadruple-zeta basis, in PySCF, 9 runs (1 to 6 atoms): 4 to 38 s each on 4 vCPUs (AMD EPYC)."]}